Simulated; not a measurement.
{"formula": "CdIrTeO6", "space_group": "P-31c", "property": "refractive index and optical absorption", "method": {"name": "r²SCAN by independent particles, moved to HSE06's gap, without excitons, local fields, phonons or spin–orbit coupling", "program": "The DFT code (and the DFT code for the ground state's spin–orbit coupling)", "known_error": "We have no test on magnets, and in our tests on 54 other crystals with direct gaps over 1.2 eV, it missed the refractive index measured below the gap by 3% on average."}, "notes": ["Spin–orbit coupling, which is left out, may change the gap and this spectrum.", "The onsets share the error of HSE06's gap. In our one test on a magnet of a 4d or 5d metal HSE06's gap was about 2 eV wider than the measured one, and in 44 magnetic insulators of 3d metals it missed by 0.7 eV on average.", "Coordinates of k are in the reciprocal axes of the conventional cell.", "The remaining notes are on the crystal's structure and ground state.", "The ground state's two gaps alone don't show whether spin–orbit coupling has inverted the bands.", "The magnetic orders were compared without spin–orbit coupling, which is strong on Ir, and can change which is lowest.", "r²SCAN can choose the wrong magnetic order, or give one to a crystal that really has none."], "caution": "Some of these results are doubtful; see the notes after them.", "values": {"refractive_index_at_long_wavelengths": 2.57, "electronic_permittivity": 6.67, "refractive_index_at_589_nm": 1.74, "refractive_index_at_589_nm_by_polarisation": {"across c": 1.85, "along c": 1.71}, "birefringence_at_long_wavelengths": 0.658, "birefringence_at_589_nm": 1.254, "abbe_number": null, "onset_of_direct_absorption_at_1_per_μm_eV": 1.54, "onset_above_band_gap_eV": 0.05, "onset_of_direct_absorption_at_10_per_μm_eV": 1.65, "direct_absorption_at_589_nm_per_μm": 22, "efficiency_of_an_ideal_solar_cell_0.5_μm_thick_by_direct_absorption_percent": 26.0}, "structure": {"cell": {"a": 5.231, "c": 9.546}, "sites": [["Cd", "2b", 0, 0, 0], ["Ir", "2c", "1/3", "2/3", 0.25], ["Te", "2d", "2/3", "1/3", 0.25], ["O", "12i", 0.0057, 0.3658, 0.6395]], "relaxed_in": "r²SCAN", "starting_structure": "a calculated one from the Alexandria database"}, "ground_state": {"method": "r²SCAN", "program": "The DFT code, and the DFT code for spin–orbit coupling, in r²SCAN's locally collinear form", "energy_above_hull_meV_per_atom": 37, "magnetic_order": "ferromagnetic"}, "notes_on_the_results": {"notes": ["Every transition is moved up by 1.29 eV, which makes the least direct gap 1.54 eV, as in HSE06. The band gap in HSE06 is 1.48 eV, and without phonons nothing is absorbed between the two.", "The transition across r²SCAN's least direct gap, at a point near k = (0.5, −0.25, 0.09), is weak: its Kane energy 2|p|²/m is 0.08 eV, as a mean over polarisations (0.10 across c and 0.03 along c). No transition at that point up to 3.0 eV higher has a mean Kane energy of 1 eV.", "The polarisations' onsets lie close together: their spread, from where one reaches 1 per μm to where all do, is 0.04 eV.", "Up to 9 eV, the mean ε₂, smoothed by 0.1 eV, has peaks of 10 at 1.8 eV, 3.2 at 4.5 eV and 5.4 at 8.4 eV.", "Light of 589 nm lies above the direct gap, so the index there is the real part of a complex one, which we haven't tested and which can change fast with the wavelength. The mean index doesn't rise from 656 nm to 486, where it is 2.58 and 1.35, so it has no Abbe number.", "The mean indices, the absorption, its onsets and the efficiency are from n and k averaged over the three principal polarisations, whose permittivities are the eigenvalues of the complex tensor. The electronic permittivity is the mean of those eigenvalues in the static limit, and so needn't be the mean index squared. At 589 nm the three polarisations have indices of 1.14, 1.71 and 2.39, and coefficients 4πk/λ of 11, 5.1 and 50 per μm. The calculated state has less symmetry than the space group, so the principal polarisations aren't those that the space group singles out, and this spectrum is that of one domain. A figure across c is from ε averaged over that plane. Where the polarisations differ much, a real film or powder can be far from their mean, depending on its grains' size and orientation. Strong transitions at lower photon energies push at least one polarisation's ε₁ near or below zero there. Local fields and those transitions' lifetimes would move and weaken that resonance, so the values at this wavelength are only rough.", "Sunlight (AM1.5G) offers 29.5 mA/cm² above the band gap of 1.48 eV, of which a film 500 nm thick on a mirror, with no reflection at its front, absorbs 23.9 by direct transitions. With only the radiative loss of a perfect absorber with that gap, a film's efficiency would be 26.0%. That is as uncertain as the absorption near the edge.", "At photon energies where a polarisation has a negative ε₁ and an ε₂ under 0.05, it reflects light and hardly absorbs it, so its k counts as zero in the absorption, the onsets and the efficiency.", "The shift exceeds the gap that it corrects, so the strength of the absorption near the edge is uncertain. Where that absorption is strong, the index is uncertain too, even at long wavelengths. In a magnet one shift for all transitions is crude, and those within an ion's own shell, which colour many such crystals, are missing. Its magnetic order, with its orbitals, has less symmetry than the given structure, and so adds to any difference between polarisations. Domains, or warmth, would average that part out. If p, d or f levels of Ir and Te form a band edge, spin–orbit coupling mixes them, which can brighten a weak or forbidden transition, though not one that parity forbids.", "The order of its orbitals, or a slight distortion, splits polarisations that the given structure makes alike, so the spread of the onsets is unsure, and the birefringence may owe something to that order.", "HSE06 can hold up moments and open a false gap in a compound of a 4d or 5d metal that is really a metal, as many ruthenates and molybdates are.", "The remaining notes are on the crystal's structure and ground state.", "A distortion to a lower symmetry strains the crystal by up to 1.0% and shifts atoms by up to 0.05 Å, which is averaged out in the structure that is given.", "Without a U, the gap in r²SCAN of a compound with moments on an open d shell can be several times too narrow.", "Spin–orbit coupling takes the ground state's largest spin moment from 0.45 to 0.29 μB.", "The two runs' gaps are 0.31 eV with the coupling and 0.21 eV without it. The gap with the coupling is given as it stands, so its difference from the ground state's own gap includes the change of PAW data. The spins' common axis was held where it started, and another may be lower in energy.", "With spin–orbit coupling, Ir's spin density can point many ways within each atom, and r²SCAN has no unique form for that. The run with it takes the locally collinear form, which follows the spin's direction at each point. The gap and Ir's spin can depend strongly on that choice, and on the code. The projected form, which is the DFT code's default and takes only the spin along one axis, tends to give narrower gaps, and the multicollinear form wider ones. None is known to be the most accurate."]}, "run_times": {"this_property": ["HSE06 single point with band energies (18 atoms, 32 k-points, bands at 8 k-points, spin-polarised): 1.7 min on 16 vCPUs (Intel Xeon).", "r²SCAN single point with independent-particle optics (18 atoms, 180 k-points, 151 bands, k·p interpolation between the k-points, spin-polarised): 63 s on 16 vCPUs (Intel Xeon).", "r²SCAN single point with independent-particle optics (18 atoms, 180 k-points, 1 k-point for the optics, 31 empty bands, spin-polarised): 73 s on 16 vCPUs (Intel Xeon).", "Together these used 63 vCPU-minutes."]}}